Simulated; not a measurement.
{"formula": "CaYCuTeSe2", "space_group": "Cmcm", "property": "point defect", "of": {"defect": "Ca vacancy"}, "method": {"name": "HSE06 supercell at one k-point, with the atoms held where r²SCAN+rVV10 left them after a search in PBEsol, and corrected for its size", "program": "VASP 6.6.1, with our DFT code for the band gap and the permittivities, and pydefect 0.10.1 for the correction"}, "notes": ["Charges from +2 to −2 were calculated, in a supercell of 60 atoms whose images lie 11.1 Å apart. There, at one mean-value k-point, away from Γ, VASP relaxed 13 defect structures with PBEsol, and then, with r²SCAN+rVV10, the best at each charge that the defect held. A relaxation stops, often at its first step in the second functional, once it is predicted to gain under 4 meV more in the first or 8 meV in the second, and that gain is counted. One that runs out of steps may have up to 50 meV left. The size correction (after Kumagai and Oba) uses a static permittivity of 13.1 to 17.3 by axis.", "At a charge of 0 or above, the vacancy's holes can bond the anions around it in many ways. So further starting structures brought those anions together, or moved one towards the empty site. The most promising new structures, if any, were also relaxed in r²SCAN+rVV10, and count where it finds them clearly lower. A still lower one isn't ruled out.", "The remaining notes are on the crystal's structure and ground state.", "r²SCAN+rVV10 puts Cu's and Ag's filled d levels too high, so such a compound's gap is typically 0.6 to 1.1 eV too narrow, and can close."], "caution": "Some of these results are doubtful; see the notes after them.", "structure": {"cell": {"a": 4.034, "b": 13.549, "c": 11.07}, "sites": [["Ca", "4c", 0, 0.2187, 0.25], ["Y", "4a", 0, 0, 0], ["Cu", "4c", 0, 0.5242, 0.25], ["Te", "4c", 0, 0.9013, 0.25], ["Se", "8f", 0, 0.3648, 0.5766]], "relaxed_in": "r²SCAN+rVV10", "starting_structure": "a calculated one from the Open Quantum Materials Database"}, "values": {"host_band_gap_eV": 1.47, "stable_charges": [0, -1, -2], "further_charges_may_be_stable": true, "transition_levels": [{"charges": "0/-1", "above_valence_band_eV": null, "below_conduction_band_eV": null}, {"charges": "-1/-2", "above_valence_band_eV": null, "below_conduction_band_eV": null}]}, "ground_state": {"method": "r²SCAN+rVV10", "program": "our DFT code", "energy_above_hull_meV_per_atom": 41, "magnetic_order": "none"}, "notes_on_the_results": {"notes": ["VASP then ran HSE06 on two of the defect's structures and on the perfect cell, with the atoms held. Those are the states that were stable in r²SCAN or might become so, and the hybrid hasn't tested any other charge. The valence-band top is the perfect cell's highest level, moved by r²SCAN's step from its k-point to the true top, and the gap of 1.5 eV is HSE06's by our DFT code. These values leave out spin–orbit coupling, which narrows the ground state's gap by 0.07 eV.", "A carrier is widely spread in the hybrid. In so small a cell its exchange with itself and the size correction then make its level too deep, so that isn't settled. In our tests such acceptors came out 0.15 to 0.35 eV deeper than measured.", "As the Fermi level rises through the gap, the defect's charge goes from 0 to −1, then −2. (0/−1) isn't settled: at a charge of 0, a further hole may well be held like the one before it, but this method can't show by how much. (−1/−2) isn't settled, and came out 0.15 eV above the valence-band top and 1.32 eV below the conduction-band bottom. It isn't known whether the defect can turn positive.", "Counting from the valence-band top, the study from r²SCAN+rVV10's energies, in the same gap, has (0/−1) shallow, about 0.032 eV from the valence-band top by a hydrogen-like model; (−1/−2) shallow, about 0.13 eV from the valence-band top by a hydrogen-like model.", "At a charge of −2, its 4 nearest Se (at first 3.01 Å away) move about 0.05 Å outwards, its 2 nearest Te (at first 3.19 Å away) move by under 0.05 Å on average, and its 2 nearest Cu (at first 3.32 Å away) move by under 0.05 Å on average. At a charge of −1, with one unpaired electron and 43% of the atoms' spin on two Te and three Cu, its 4 nearest Se (at first 3.01 Å away) move about 0.05 Å outwards, its 2 nearest Te (at first 3.19 Å away) move about 0.05 Å inwards, and its 2 nearest Cu (at first 3.32 Å away) move by under 0.05 Å on average.", "At a charge of −1 a carrier has a wide orbital, which in so small a cell gains up to 0.09 eV too much by exchange with itself, so it may be bound that much less."], "on_the_method": {"known_error": "This sort of defect wasn't checked systematically, but donors' levels deeper than 0.1 eV were 0.3 eV from measured ones on average, and anion vacancies' 0.5 eV."}}, "run_times": {"this_property": ["Our DFT code, r²SCAN single point, 2 runs (12 atoms): 12 s (40 k-points) and 36 s (144 k-points) on 4 vCPUs (AMD EPYC).", "Our DFT code, r²SCAN single point with band energies, 2 runs (12 atoms, 40 k-points): 16 s (bands at 4 k-points) and 27 s (bands at 52 k-points) on 4 vCPUs (AMD EPYC).", "Our DFT code, HSE06 single point with band energies (12 atoms, 81 k-points, bands at 1 k-point): 2.6 min on 16 vCPUs (AMD EPYC).", "Our DFT code, r²SCAN single point with band energies (12 atoms, 96 k-points, bands at 4 k-points): 21 s on 4 vCPUs (Intel Xeon).", "Our DFT code, r²SCAN DFPT Γ-point phonons, permittivity and Born charges with their ground state (12 atoms, 96 k-points, further k-points of its own for the field's response): 2.7 min on 16 vCPUs (Intel Xeon).", "pydefect, finite-size charge corrections, 8 runs: 2 to 3 s each on 4 vCPUs, summing to 17 s.", "Its runs, timed or not, include those on the perfect crystal, and the semilocal search for the defect's structures."]}}